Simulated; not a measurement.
{"formula": "Bi4V2O11", "space_group": "Cm", "property": "spin–orbit splittings at the band edges", "method": {"name": "r²SCAN with spin–orbit coupling", "program": "dft", "known_error": "In our tests on 11 semiconductors with no atom heavier than tellurium, r²SCAN's split-off energies were typically 5% under the measured ones (in Carrier and Wei, arXiv:cond-mat/0403409), while its gaps are usually too narrow, and its spin splittings have had only one test against measurement (Sakano et al., arXiv:1205.3005)."}, "notes": ["The bands, and so the gap, were made self-consistent with spin–orbit coupling, with no atom moved.", "Coordinates of k are in the reciprocal axes of the conventional cell.", "The remaining notes are on the crystal's structure and ground state.", "With spin–orbit coupling a gap in r²SCAN is usually too narrow, so it needn't be nearer the real one than the gap without."], "caution": "The crystal's structure or ground state is in some doubt; see the notes after the results.", "structure": {"cell": {"a": 5.679, "b": 15.155, "c": 5.63, "beta": 92.2}, "sites": [["Bi", "4b", 0, 0.1612, 0], ["Bi", "4b", 0.0707, 0.3237, 0.4774], ["V", "2a", 0.0725, 0, 0.5127], ["V", "2a", 0.5022, 0, 0.9422], ["O", "2a", 0.2795, 0, 0.1187], ["O", "2a", 0.3732, 0, 0.6434], ["O", "2a", 0.9185, 0, 0.7547], ["O", "4b", 0.132, 0.3988, 0.9979], ["O", "4b", 0.3007, 0.2471, 0.2247], ["O", "4b", 0.3203, 0.2502, 0.7071], ["O", "4b", 0.4915, 0.4024, 0.3818]], "relaxed_in": "r²SCAN", "starting_structure": "a calculated one from the Materials Project"}, "values": {"r²SCAN_gap_without_the_coupling_eV": 2.83, "r²SCAN_gap_with_the_coupling_eV": 2.65, "valence_top_at": "near k = (0.01, 0.05, 0)", "conduction_bottom_at": "near k = (0, 0.58, 0)", "valence_spin_splitting_meV": 8, "valence_spin_splitting_coefficient_α_eV_Å": 0.18, "conduction_spin_splitting_meV": 120}, "ground_state": {"method": "r²SCAN", "program": "dft", "energy_above_hull_meV_per_atom": 17, "magnetic_order": "none"}, "notes_on_the_results": {"notes": ["Without the coupling, neither edge is a threefold level that lies clear of the other bands, so no split-off energy is given.", "Spins at the valence edge: the band's two branches lie 7.6 meV apart. The edge lies 0.024 Å⁻¹ from Γ, where time reversal makes them meet, and 1.9 meV higher than the band there. Near Γ they part by 2αk, with a linear coefficient α of 0.18 eV Å along [0 1 0] and next to nothing across it. The spins keep mostly to one axis, along [1 0 1]. Their component along it makes up 94% of their squared length, with each direction of k weighted by its splitting squared. Rashba's pattern makes up 73% of the spins' squared length, with the same weights.", "Spins at the conduction edge: the band's two branches lie 123 meV apart. The edge lies 0.173 Å⁻¹ from the zone-boundary point k = (0, 1, 0), where time reversal makes them meet, and 80 meV lower than the band there. The mean of the two branches is lower at the edge too, and without the coupling the edge already lies 0.15 Å⁻¹ from that point. So it has been moved by something besides the splitting, and no linear coefficient describes it. Close to that point the band's branches part by 2αk, with α of 0.64 eV Å along [0 1 0], 0.13 roughly along [2 0 1], and next to nothing at right angles to both, which doesn't count as the edge's.", "The remaining notes are on the crystal's structure and ground state.", "The crystal's relaxation began in space group P1 with 17 atoms in the primitive cell, and ended within 0.03 Å of the higher symmetry of space group Cm.", "Started from a learned potential's guess instead, DFT relaxes the crystal into another form, with space group P-1 and 14.68 Å³ per atom, which is 6 meV per atom lower.", "Such an estimate is often off by about 10 meV per atom. The estimate rests on a structure that a learned potential relaxed, and DFT didn't.", "Another structure of this formula, one from the Materials Project in space group P2_1/c, lies 11 meV per atom below the crystal.", "Without spin–orbit coupling, a wide gap in r²SCAN of an oxide of Bi is typically within about 10% of the measured edge of absorption."]}, "run_times": {"this_property": ["r²SCAN+SOC single point with band energies (17 atoms, 48 k-points, with a search for the band edges over many further k-points): 45 s on 16 vCPUs (AMD EPYC)."]}}